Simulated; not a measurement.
{"formula": "Ca(SCN)2", "space_group": "C2/c", "property": "point defect", "of": {"defect": "Ca vacancy"}, "method": {"name": "HSE06 supercell at one k-point, with the atoms held where r²SCAN left them after a search in PBEsol, and corrected for its size", "program": "VASP 6.6.1, with our DFT code for the band gap and the permittivities, and pydefect 0.10.1 for the correction", "known_error": "This sort of defect wasn't checked systematically, but donors' levels deeper than 0.1 eV were 0.3 eV from measured ones on average, and anion vacancies' 0.5 eV; it binds localised holes less deeply than our study in r²SCAN, by up to 2 eV in the widest gaps."}, "notes": ["Charges from +2 to −2 were calculated, in a supercell of 56 atoms whose images lie 10.1 Å apart. There, at one mean-value k-point, away from Γ, VASP relaxed 37 defect structures with PBEsol, and then, with r²SCAN, the best at each charge that the defect held. A relaxation stops, often at its first step in the second functional, once it is predicted to gain under 4 meV more in the first or 8 meV in the second, and that gain is counted. One that runs out of steps may have up to 50 meV left. The size correction (after Kumagai and Oba) uses a static permittivity of 5.7 to 8.6 by axis.", "Only the nearest neighbours are listed, so longer bonds may be left out.", "The remaining notes are on the crystal's structure and ground state.", "The gap in r²SCAN is typically 20 to 30% too narrow, by our tests."], "caution": "Some of these results are doubtful; see the notes after them.", "structure": {"cell": {"a": 9.754, "b": 6.404, "c": 7.761, "beta": 90.29}, "sites": [["Ca", "4e", 0, 0.0883, 0.25], ["C", "8f", 0.1162, 0.3599, 0.8979], ["N", "8f", 0.0566, 0.2128, 0.95], ["S", "8f", 0.2006, 0.4426, 0.3233]], "relaxed_in": "r²SCAN", "starting_structure": "a measured one from the Crystallography Open Database"}, "values": {"host_band_gap_eV": 4.6, "stable_charges": [0, -1, -2], "transition_levels": [{"charges": "0/-1", "above_valence_band_eV": 1.03, "below_conduction_band_eV": 3.57}, {"charges": "-1/-2", "above_valence_band_eV": 1.21, "below_conduction_band_eV": 3.38}]}, "ground_state": {"method": "r²SCAN", "program": "our DFT code", "energy_above_hull_meV_per_atom": 193, "magnetic_order": "none"}, "notes_on_the_results": {"notes": ["VASP then ran HSE06 on three of the defect's structures and on the perfect cell, with the atoms held. Those are the states that were stable in r²SCAN or might become so, and the hybrid hasn't tested any other charge. The valence-band top is the perfect cell's highest level, moved by r²SCAN's step from its k-point to the true top, and the gap of 4.6 eV is HSE06's by our DFT code.", "As the Fermi level rises through the gap, the defect's charge goes from 0 to −1, then −2. (0/−1) lies 1.03 eV above the valence-band top and 3.57 eV below the conduction-band bottom. (−1/−2) lies 1.21 eV above the valence-band top and 3.38 eV below the conduction-band bottom. No positive state was found to be stable in the gap.", "Counting from the valence-band top, the study from r²SCAN's energies, in the same gap, has (0/−1) unsettled at 0.24 eV; (−1/−2) at 1.73 eV. That study's energy at a charge of −1 isn't plain r²SCAN's, whose self-interaction tends to spread a carrier. The trapped hole's energy is taken from its orbital, as calculated in the same structure without that carrier.", "At a charge of −2, its 4 nearest N (at first 2.53 Å away) move about 0.45 Å outwards, and its 2 nearest S (at first 3.05 Å away) move by under 0.05 Å on average. At a charge of −1, with one unpaired electron and 62% of the atoms' spin on two S, its 4 nearest N (at first 2.53 Å away) move by 0.3 to 0.9 Å outwards, and its 2 nearest S (at first 3.05 Å away) move by under 0.05 Å on average. At a charge of 0, one N atom nearby moves 2.1 Å, and then has 1 C at 1.20 Å.", "With self-interaction taken out, the study in r²SCAN traps a hole 1.73 eV from the valence-band top, at a charge of −1. Methods can differ by half an eV or more on such a carrier, even on one structure.", "At a charge of +2 and 0 at least one starting structure didn't settle, or rearranged the whole cell, and is left out. At a charge of 0 or above, the vacancy's holes can bond the anions around it in many ways. So further starting structures brought those anions together, or moved one towards the empty site. The most promising new structures, if any, were also relaxed in r²SCAN, and count where it finds them clearly lower. A still lower one isn't ruled out.", "The charge −1 is stable by only 0.09 eV, which is within this method's error, so it may not be stable at all. HSE06 often makes so wide a gap too narrow, by a few tenths of an eV or, in the widest, by over 2 eV, so levels may lie further from one edge or both than is given, and one just inside the true gap may be missed."]}, "run_times": {"this_property": ["Our DFT code, r²SCAN single point (14 atoms, 48 k-points): 9 s on 4 vCPUs (Intel Xeon Platinum 8488C).", "Our DFT code, HSE06 single point with band energies (14 atoms, 24 k-points, bands at 7 k-points): 73 s on 16 vCPUs (AMD EPYC).", "Our DFT code, r²SCAN single point with band energies (14 atoms, 75 k-points, bands at 4 k-points): 12 s on 4 vCPUs (AMD EPYC).", "Our DFT code, r²SCAN DFPT Γ-point phonons, permittivity and Born charges with their ground state (14 atoms, 48 k-points, further k-points of its own for the field's response): 26 s on 16 vCPUs (AMD EPYC).", "pydefect, finite-size charge corrections, 34 runs: 2 to 6 s each on 4 vCPUs, summing to 1.8 min.", "Its runs, timed or not, include those on the perfect crystal, and the semilocal search for the defect's structures."]}}